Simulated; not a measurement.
{"formula": "Y2MgIn2", "space_group": "P4/mbm", "property": "optical response and colour of a metal", "method": {"name": "r²SCAN", "program": "dft", "known_error": "In our tests on 21 metals, its reflectance near 633 nm missed the measured one by 4 percentage points in the median, but by 19 to 28 in copper, TiN and AuAl₂, and in an earlier test by 38 in VN."}, "notes": ["The spectrum is that of independent particles, without local fields or spin–orbit coupling. The free electrons' damping isn't calculated, but taken as 0.1 eV. The transitions between bands are smeared by 0.1 eV, and their lifetimes, which would smooth peaks and dips, are left out.", "A reflectance is a flat surface's at normal incidence, and the colour is that of its mirror reflection in daylight. They and ε are means over polarisations. The film is free-standing and has that mean ε, and the sunlight is AM1.5G. The sphere is far smaller than the wavelength, and a value for a range is a mean over photon energy.", "The lowest plasmon is taken as the first energy at which ε₁ rises through zero with an ε₂ under 2, or under 5 if that zero is sharp. The strongest peak of energy loss can lie far higher. Over 8 eV ε₁ often grazes zero, so the plasmon can be many eV wide, and another zero could have counted. Its energy hasn't been tested against measurement."], "values": {"unscreened_plasma_energy_of_free_electrons_eV": 3.6, "polarisation_of_plasmon_and_onset": "none, as they are those of the mean ε", "lowest_plasmon_eV": 12.16, "interband_onset_eV": null, "reflectance_percent": {"450 nm": 47, "550 nm": 48, "633 nm": 49, "650 nm": 49}, "permittivity_at_633_nm": {"ε1": -3.2, "ε2": 13}, "interband_ε2": {"0.5 eV": 44, "0.75 eV": 44, "1 eV": 26, "1.25 eV": 20, "1.5 eV": 16, "2 eV": 13, "3 eV": 9.9, "5 eV": 7.5}, "plasmonic_quality_−ε1/ε2_at_633_nm": 0.24, "colour_CIELAB": {"L*": 75, "a*": 0, "b*": 1, "C*": 1}, "sunlight_absorbed_by_an_opaque_piece_percent": 44, "daylight_through_a_10_nm_film_percent": 36, "width_of_hyperbolic_range_eV": 0.0, "absorption_of_a_small_sphere_in_water_um2_per_um3": {"400 to 700 nm": 21, "700 to 1350 nm": 8.6}, "mean_interband_ε2_from_800_to_2500_nm": 29}, "structure": {"cell": {"a": 7.66, "c": 4.581}, "sites": [["Y", "4g", 0.1687, 0.6687, 0], ["Mg", "2b", 0, 0, 0.5], ["In", "4h", 0.3664, 0.8664, 0.5]], "relaxed_in": "r²SCAN", "starting_structure": "a calculated one from the Alexandria database"}, "ground_state": {"method": "r²SCAN", "program": "dft", "energy_above_hull_meV_per_atom": 33, "magnetic_order": "none"}, "notes_on_the_results": {"notes": ["The free electrons' plasma energy is 3.60 eV (3.6 across c and 3.7 along c). The mean ε₁ first rises through zero at 2.67 eV, but with an ε₂ of 9.3 that is too damped to count as a plasmon. The lowest zero that is sharp, or has little loss, is the plasmon at 12.16 eV.", "The mean ε₂ of the transitions between bands is already over 1 at 0.3 eV, the lowest energy that is looked at, so no onset is given. A clear window, in which it stays under 1 just above the plasmon, is looked for only where the plasmon lies under 5 eV.", "At 633 nm, by axis, ε is −6.1 + 17i across c and 2.7 + 6.3i along c. Depending on the polarisation, it reflects 59% across c and 29% along c, a contrast of 31 points by the unrounded values.", "Between 0.5 and 5 eV, a small sphere of it in water absorbs with its most prominent peak at 1.64 eV, where its cross-section for each volume is 16 μm² per μm³ and ε is −2.5 + 5.5i for the polarisation that absorbs most. By 5 eV that cross-section has risen further, to 70. The sphere's plasmon needs ε₁ near −3.5 and a small ε₂.", "From 1.76 eV to 3.47 eV, ε₁ is negative for one polarisation and positive for another, and that is the widest of several such stretches. But to count as hyperbolic it has to be larger in size than ε₂ in both, and no such range is 0.05 eV wide. Within that stretch it comes nearest at 2.52 eV, where ε is −5.0 + 10i across c and 6.9 + 8.7i along c."]}, "run_times": {"this_property": ["r²SCAN single point with independent-particle optics (10 atoms, 216 k-points, 154 bands, k·p interpolation between the k-points): 84 s on 4 vCPUs (AMD EPYC)."]}}